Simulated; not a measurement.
{"formula": "Ti2AlC", "space_group": "P6_3/mmc", "property": "relaxed structure and ground state", "method": {"name": "r²SCANh", "program": "dft", "in_general": "The crystal is relaxed with density functional theory in a plane-wave PAW code, using r²SCANh, a hybrid of r²SCAN with a tenth of exact exchange, with spin. DFT starts from a learned potential's guess (PET-MAD or PET-OMat) where that lies near the starting structure, and from the starting structure too where the guess goes far. A few collinear magnetic orders are tried wherever a moment survives, and the relaxation keeps the starting symmetry unless such an order lowers it. All this is at 0 K, for perfectly ordered crystals, without zero-point energy, spin–orbit coupling, a Hubbard U or long-range dispersion forces. Here r²SCAN relaxes each crystal first and searches its magnetic orders. r²SCANh then relaxes it again on a coarser k-mesh, and its energy is corrected to the usual mesh by the change that r²SCAN shows between the two. That leaves an error of about 2 meV per atom in an insulator, and up to 20 in a metal. Where both functionals give a crystal no moments and a gap of over 0.15 eV, and r²SCAN shows that the coarser mesh displaces its structure, that is corrected in the same way."}, "notes": ["r²SCANh began from r²SCAN's result, and ran on a coarser k-mesh. Its energy is corrected to the usual mesh by the change that r²SCAN shows between the two, which in a metal leaves it uncertain by 5 to 20 meV per atom."], "structure": {"cell": {"a": 3.048, "c": 13.683}, "sites": [["Ti", "4f", "1/3", "2/3", 0.5834], ["Al", "2c", "1/3", "2/3", 0.25], ["C", "2a", 0, 0, 0]], "relaxed_in": "r²SCANh", "starting_structure": "a calculated one from the Materials Project", "before_relaxation": {"space_group": "P6_3/mmc", "cell": {"a": 3.057, "c": 13.686}, "sites": [["Ti", "4f", "1/3", "2/3", 0.584], ["Al", "2c", "1/3", "2/3", 0.25], ["C", "2a", 0, 0, 0]]}}, "values": {"volume_Å3_per_atom": 13.77, "density_g_per_cm3": 4.06, "band_gap_eV": 0.0, "magnetic_order": "ferromagnetic", "net_spin_moment_μB_per_formula_unit": 0.22, "largest_atomic_spin_moment_μB": 0.06}, "notes_on_the_results": {"notes": ["Relaxed Ti₂AlC: space group P6_3/mmc, 8 atoms in the primitive cell, 13.77 Å³ per atom, 4.06 g/cm³", "Neighbours: Ti has 3 C at 2.10 Å, 3 Al at 2.88 Å and 9 Ti (3 at 2.88 and 6 at 3.05 Å). Al has 6 Ti at 2.88 Å and 6 Al at 3.05 Å [anticuboctahedron]. C has 6 Ti at 2.10 Å [CTi₆ octahedron, angles 87 to 93°].", "Formation energy: −0.835 eV per atom, from hcp Ti (space group P6_3/mmc), fcc Al (space group Fm-3m) and graphite (space group P6_3/mmc).", "Magnetism: ferromagnetic, with a net moment of 0.22 μB per formula unit (μ₀M = 0.047 T). The moments within atomic spheres, whose radii are about 0.4 of each atom's shortest bond and so grow with it, are Ti 0.06 μB. r²SCAN gives smaller moments or none. These came from a start with parallel high spins in r²SCANh, which ended 1 meV per atom below its run from r²SCAN's state, before any atom moved. Opposed spins of that size weren't tried, so they may lie lower.", "r²SCAN had relaxed the crystal to 13.86 Å³ per atom.", "Band gap (r²SCANh): none, so it is a metal."]}, "run_times": {"this_calculation": ["r²SCAN single point, 11 runs (8 atoms): from 4 s (128 k-points) to 51 s (1,024 k-points, spin-polarised) on 4 vCPUs, summing to 3.4 min.", "r²SCAN relaxation (8 atoms, 432 k-points, 5 steps): 37 s on 4 vCPUs (Intel Xeon).", "r²SCANh single point, 3 runs (8 atoms, 128 k-points): from 22 s to 65 s (spin-polarised) on 16 vCPUs, summing to 2.5 min.", "r²SCANh relaxation, 2 runs (8 atoms, 128 k-points, 4 steps): 57 s and 2.5 min (spin-polarised) on 16 vCPUs (AMD EPYC).", "Together these used 1.9 vCPU-hours."]}}